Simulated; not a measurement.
{"material": "amorphous Si₉₁B₉ at 2.336 g/cm³", "nominal_atomic_percent": {"B": 9.0, "Si": 91.0}, "how_its_cells_were_made": "Learned potentials (NEPs) cooled 6 melts of about 100 atoms (starting temperature 2300 to 2800 K) at 6 to 340 K/ps, at the stated density. Of several coolings of each, the amorphous one of lowest energy was annealed by the learned potential PET-MAD. The amorphous ones were 6 from NEP89. VASP, in r²SCAN+rVV10 without spin, then relaxed each glass's atoms at 0 K. Springs hindered gas molecules from forming while it was hot. The density is an input. So fast a quench leaves far more dangling bonds than a real film has, and the composition may really crystallise or unmix.", "cell": "Number 2 of 6. One cell's values scatter about the glass's.", "atoms_in_the_cell": {"B": 8, "Si": 90}, "structure": {"method": "A learned potential's quench, last relaxed in r²SCAN+rVV10 by our DFT code.", "cubic_cell_side_angstrom": 12.294, "positions_angstrom": {"B": [[3.91, 10.96, 3.85], [7.2, 7.19, 10.38], [4.01, 3.23, 6.15], [9.1, 8.09, 0.88], [2.55, 3.1, 6.84], [8.27, 9.25, 0.16], [11.2, 7.8, 6.67], [7.82, 4.31, 2.58]], "Si": [[5.15, 6.02, 7.25], [8.16, 2.54, 3.42], [3.01, 5.12, 6.81], [2.85, 4.15, 3.23], [5.67, 6.2, 9.53], [8.85, 4.42, 8.93], [1.77, 2.72, 8.66], [0.73, 10.82, 2.29], [5.6, 10.63, 10.53], [9.36, 0.44, 6.44], [3.55, 9.67, 9.85], [2.01, 0.84, 11.78], [1.09, 2.28, 5.69], [7.45, 9.18, 10.55], [7.5, 10.73, 1.29], [3.49, 7.04, 0.04], [0.47, 11.47, 0.01], [9.35, 8.16, 7.56], [2.39, 5.91, 4.72], [9.08, 2.58, 5.59], [9.62, 11.75, 4.29], [9.5, 5.3, 2.75], [7.57, 10.78, 3.64], [3.89, 7.7, 4.73], [3.66, 7.3, 9.98], [6.0, 1.64, 3.34], [8.88, 6.72, 9.41], [9.38, 7.59, 3.04], [11.58, 4.61, 3.46], [5.26, 8.25, 0.91], [1.7, 2.05, 3.47], [1.07, 0.17, 6.67], [9.0, 0.13, 0.71], [2.99, 9.36, 7.55], [1.45, 9.83, 10.97], [7.49, 1.42, 11.82], [2.96, 0.93, 9.56], [4.77, 4.17, 10.35], [1.36, 4.6, 12.08], [7.41, 4.72, 0.67], [5.02, 2.06, 9.44], [7.5, 8.52, 4.03], [5.59, 1.74, 1.0], [0.44, 2.56, 0.17], [7.47, 7.84, 6.23], [8.63, 10.08, 8.71], [5.52, 2.37, 7.2], [11.13, 8.02, 4.61], [3.28, 4.96, 1.09], [6.36, 5.12, 3.71], [5.18, 3.92, 0.3], [10.99, 4.28, 7.79], [0.7, 10.54, 5.52], [5.61, 11.85, 4.37], [0.52, 6.76, 3.65], [7.39, 7.05, 0.09], [12.0, 9.33, 9.54], [11.3, 3.51, 5.59], [0.39, 9.09, 7.32], [10.69, 12.24, 11.48], [5.65, 7.41, 3.13], [5.26, 10.68, 0.53], [7.61, 3.64, 7.07], [11.98, 6.39, 7.99], [2.42, 4.43, 10.04], [3.22, 11.81, 7.66], [2.0, 6.22, 8.62], [11.13, 7.17, 10.01], [2.62, 12.2, 2.92], [6.99, 5.58, 5.91], [11.4, 10.29, 3.92], [5.06, 8.29, 6.7], [10.15, 6.45, 0.83], [1.44, 8.06, 0.14], [11.3, 0.37, 7.84], [3.78, 0.23, 0.91], [11.95, 2.46, 2.4], [3.81, 9.21, 2.79], [1.56, 8.58, 2.35], [8.68, 3.42, 11.18], [11.76, 2.41, 8.91], [9.89, 1.17, 2.64], [2.9, 9.87, 5.16], [4.79, 3.45, 4.27], [12.18, 6.42, 11.98], [10.56, 11.13, 9.44], [10.87, 2.29, 11.09], [5.47, 0.07, 6.66], [6.61, 0.4, 9.91], [7.52, 11.93, 7.81]]}}, "density": {"method": "It's an input.", "g_per_cm3": 2.34}, "pressure": {"method": "The static pressure at that density, in r²SCAN+rVV10 by our DFT code.", "known_error": "It was within 1.5 GPa of VASP's in 19 films. It depends on the quench, and isn't a prediction of a deposited film's stress.", "gpa": 0.5}, "thermal_conductivity": {"method": "Calculated by the harmonic theory of Allen and Feldman, in r²SCAN+rVV10 without spin, by our plane-wave PAW DFT code. That relaxed the cell's atoms again at its volume, to 0.003 eV/Å, and found its force constants by perturbation theory, at 500 eV and the k-point (¼, ¼, ¼). They were interpolated to 4×4×4 wavevectors. The long-ranged forces of the Born charges are left out in this cell, where the filled and empty levels at that k-point, which may be a defect's, lie within 0.5 eV, and the levels there are smeared by 0.05 eV. A mode's diffusivity sums its couplings to the others by the heat flux, and we gave that sum's delta function a Gaussian's standard deviation of 1.2 meV, which is four spacings of the lower half of the modes. The modes have Bose–Einstein statistics, and the structure is frozen at every temperature. Anharmonicity, the long free paths of sound waves, any electrons' heat and a film's interfaces are left out.", "known_error": "It failed its check, and can read far too low. For 17 films of silicon nitride, silicon and carbon at room temperature, it gave a median 0.7 of the measured value, and 0.4 to 1.0 for eight in ten. It told them apart no better than one constant does. Hydrogenated silicon came out at a third of the measured value, and a bulk diamond-like carbon at under a tenth. Three carbon films read 0.8 to 1.5 at room temperature, and 0.4 to 0.9 at 100 K.", "cautions": ["Some of these results are doubtful; see the notes after them."], "at_300_k_w_per_m_k": 0.809, "along_x_y_and_z_at_300_k_w_per_m_k": [0.846, 0.759, 0.821], "by_temperature_w_per_m_k": {"100 K": 0.486, "150 K": 0.64, "200 K": 0.726, "250 K": 0.777, "300 K": 0.809, "400 K": 0.843, "500 K": 0.861, "600 K": 0.87}, "notes_on_the_results": {"cautions": ["In this cell, halving or doubling the Gaussian changes the value at 300 K by 14%.", "In this cell, halving or doubling the Gaussian changes the value at 100 K by 21%."]}}, "run_times": ["r²SCAN+rVV10 relaxation, perturbation theory and Allen–Feldman sums in our DFT code (98 atoms): 669 s on 16 vCPUs (AMD EPYC)."]}